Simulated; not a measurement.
{"material": "amorphous SiO₂/largely crystalline HfO₂ with an oxide layer of 75% Dy and 25% Sm", "family": "dipole layers between amorphous silica and largely crystalline hafnia", "design": {"dopant": "Dy", "codopant": "Sm", "share": 25}, "added_cations_1e14_per_cm2": {"Dy": 5.44, "Sm": 1.81}, "method": "Learned potentials made this structure. NEP89 quenched the two films, and PET-MAD relaxed them, and then, with every mass set to 25 u, melted the middle of the stack at 5000 K, held it at 3200 K for 4.5 ps, cooled it to 1400 K in 9 ps and then to 100 K, and relaxed it. r²SCAN in our DFT code at 500 eV (PAW, Γ point, dipole correction) then relaxed it for up to 12 steps, towards 0.12 eV/Å. Atoms tagged 0 stayed where the potentials put them, and those tagged 2 moved as one body. The undoped stacks' and crystalline oxides' values were calculated beforehand in our DFT code, with the same PAW files. A threshold shift is the vacuum step of a blank, which is the same stack with a layer of HfO₂, less this stack's. The learned potential is poor for open 4f shells, so it melted Y in place of Dy, and only the DFT relaxation tells the two apart. There Dy is trivalent, with its 4f electrons held in the core, so their levels are left out of the gap. The learned potential is poor for open 4f shells, so it melted Y in place of Sm, and only the DFT relaxation tells the two apart. There Sm is trivalent, with its 4f electrons held in the core, so their levels are left out of the gap.", "check_against_measurements": "This method missed its check: for six elements, differences between mean shifts were 0.32 V off, where 0.25 was allowed and predicting no change gives 0.44. That supports a large change's direction, and not its size. The other quantities are unchecked. Measured with Dy alone, in other stacks: about −0.25 V from a 1 nm cap, of which an unknown share reached the interface (Van Elshocht et al., Journal of Vacuum Science and Technology B 27, 209, 2009). No measured shift was compared for Sm.", "limits": "There is no silicon channel, gate metal or fixed charge, and the layer was put at the interface by hand. The potentials have no explicit long-range electrostatics. PET-MAD's energies favour large dipoles more than r²SCAN's do, so it probably exaggerates differences between layers. The slab's free faces can set its gap. The melt's height is fixed by an assumed volume for each oxide, which the added thickness mostly repeats.", "note": "This is one small glass. Its step scatters from glass to glass by 0.6 to 1.2 V, depending on the layer, so only the mean of many is a prediction. A state's shares are as our DFT code divides it among the atoms, and another division would give other shares.", "caution": "Some of these results are doubtful; see the notes after them.", "zero_of_the_shifts": "The blank only adds HfO₂ to HfO₂, which should shift nothing, yet its vacuum step lies 0.26 ± 0.05 V from that of the stack with no layer, for an unknown cause. So the zero of these shifts is unsure by about that much, and those from the blank were mostly more negative than the measured ones.", "threshold_shift_of_all_cells_V": {"mean": -0.396, "standard_error": 0.062, "cells": 128, "mean_from_the_stack_with_no_layer": -0.131}, "r2SCAN": {"vacuum_step_hafnia_less_silica_eV": -1.413, "slab_gap_eV": 3.912, "highest_filled_state_shares": {"Si": 0.01, "O": 0.95, "Hf": 0.02, "Dy": 0.01, "Sm": 0.01}, "lowest_empty_state_shares": {"Si": 0.0, "O": 0.43, "Hf": 0.53, "Dy": 0.03, "Sm": 0.0}, "threshold_shift_V": -0.187, "largest_force_left_eV_per_angstrom": 0.262, "dopants": {"Dy": {"effective_coordination_number": 5.22, "oxygen_bond_angstrom": 2.25, "share_of_its_oxygens_on_Si": 0.32, "share_of_its_oxygens_on_Hf": 0.68}, "Sm": {"effective_coordination_number": 5.12, "oxygen_bond_angstrom": 2.334, "share_of_its_oxygens_on_Si": 0.36, "share_of_its_oxygens_on_Hf": 0.45}}, "Si_O_Si_bridges": 42, "oxygens_on_one_Si": 12, "O_O_bonds": 0}, "structure_from_the_learned_potentials": {"cell_angstrom": [10.5, 10.5, 29.0], "elements": "Si Si Si Si O Si O O O O O O O O Si O Si O O O O Si Si O Si O Si Si O Si O Si O O Si O O Si Si O Si O O O Si O Si O O O O O O O O Si O O O Si O O O O O O Si O O O Si O O O O Hf Hf Hf O O Hf O Hf O Hf O O Hf O O Hf Hf O O Hf Hf O O Hf Hf O O O O Hf O O Hf O Hf O O Hf O O O O O O O Hf O O O O Hf Hf O O O O O Hf Hf O O O O O O O O Hf Hf Dy Dy Dy O O Sm O O O O O Sm O Dy O Dy O Dy O O", "tags": "10110101010010101001100110010000001010010001110011011111001011010101111012222222211112211112212111111122111221212121221211121121221112221212222211111111111111111111", "positions_angstrom": [[4.308, 1.296, 11.001], [0.029, 0.477, 6.2], [3.987, 1.366, 17.617], [1.421, 1.054, 9.88], [0.359, 4.674, 5.561], [9.369, 2.567, 11.042], [9.82, 3.483, 7.583], [8.545, 1.25, 11.674], [0.684, 6.24, 7.771], [6.985, 9.77, 12.004], [0.181, 1.954, 5.549], [3.672, 9.9, 7.853], [10.034, 7.407, 10.142], [10.15, 7.222, 5.572], [4.411, 3.965, 9.467], [7.643, 7.976, 5.65], [10.318, 6.115, 9.171], [6.54, 6.491, 7.448], [8.519, 3.264, 5.28], [4.968, 0.157, 9.978], [1.768, 8.825, 12.746], [5.299, 6.483, 8.46], [2.772, 0.63, 7.251], [7.161, 3.095, 14.036], [8.34, 10.17, 11.27], [7.267, 3.893, 7.503], [9.726, 9.904, 8.721], [1.99, 5.105, 10.988], [4.418, 3.445, 7.952], [9.18, 8.419, 6.077], [9.658, 9.838, 5.401], [4.358, 3.107, 6.382], [4.987, 6.878, 5.37], [2.139, 1.494, 8.479], [9.449, 7.586, 11.665], [1.559, 10.446, 6.409], [4.843, 1.186, 12.476], [0.732, 6.16, 6.141], [6.57, 6.749, 5.86], [5.171, 8.006, 9.104], [3.713, 6.039, 6.032], [9.44, 8.628, 7.696], [3.912, 6.239, 7.636], [4.833, 2.762, 10.438], [4.269, 9.366, 9.286], [2.354, 6.691, 11.264], [8.556, 4.02, 8.458], [9.779, 0.637, 7.645], [4.731, 10.465, 17.288], [10.415, 7.0, 12.856], [2.232, 6.563, 5.639], [0.274, 2.061, 10.421], [5.418, 5.285, 9.562], [9.483, 9.2, 11.893], [8.428, 3.16, 9.821], [0.763, 8.062, 13.79], [7.074, 5.351, 5.21], [8.817, 5.601, 8.781], [7.989, 6.953, 11.984], [9.993, 3.36, 5.972], [0.546, 5.092, 10.214], [2.662, 1.117, 10.921], [3.708, 4.437, 5.684], [0.611, 10.127, 9.581], [3.584, 1.677, 6.293], [9.421, 3.622, 12.219], [7.146, 3.866, 5.878], [2.946, 4.48, 9.846], [3.073, 8.973, 10.326], [8.423, 10.029, 9.663], [2.858, 8.172, 11.694], [5.812, 2.971, 5.648], [9.893, 0.627, 17.559], [0.721, 6.465, 23.738], [7.724, 6.464, 23.73], [4.224, 10.346, 22.26], [5.973, 2.51, 23.36], [7.724, 10.348, 22.262], [5.974, 3.981, 21.968], [9.476, 6.509, 21.775], [9.473, 2.51, 23.367], [5.778, 5.786, 13.601], [2.667, 7.641, 16.619], [7.503, 4.874, 20.103], [9.131, 9.876, 16.275], [5.975, 6.508, 21.775], [9.474, 3.981, 21.976], [9.503, 0.918, 19.453], [1.673, 7.071, 14.779], [4.295, 5.539, 20.203], [6.497, 3.557, 18.618], [7.724, 5.096, 22.257], [7.72, 3.658, 23.788], [7.36, 10.031, 17.312], [0.724, 5.098, 22.263], [2.356, 4.08, 16.635], [2.701, 1.037, 18.569], [3.507, 2.385, 16.498], [9.441, 4.169, 19.684], [2.34, 9.455, 19.192], [5.81, 8.345, 18.536], [5.952, 5.448, 18.039], [2.47, 1.261, 21.778], [2.472, 9.234, 21.976], [5.933, 8.891, 16.312], [10.281, 8.793, 14.834], [0.708, 10.442, 20.11], [0.722, 10.348, 22.263], [5.975, 1.258, 21.777], [6.11, 6.675, 19.624], [2.47, 6.512, 21.779], [8.215, 2.595, 19.142], [4.224, 5.096, 22.259], [3.367, 7.646, 18.608], [4.225, 6.463, 23.733], [7.876, 7.559, 19.871], [9.473, 9.232, 21.971], [4.224, 3.656, 23.786], [4.216, 10.037, 20.096], [5.974, 9.23, 21.971], [6.003, 10.231, 19.087], [7.763, 10.484, 20.071], [0.71, 5.11, 20.201], [0.723, 1.215, 23.738], [0.173, 2.597, 19.545], [9.675, 7.324, 19.205], [2.473, 2.51, 23.363], [7.112, 7.472, 15.592], [7.722, 8.906, 23.788], [0.72, 8.908, 23.788], [1.088, 7.806, 19.714], [2.745, 4.142, 18.614], [2.45, 6.092, 19.488], [2.472, 7.76, 23.364], [4.224, 8.905, 23.787], [0.724, 3.658, 23.79], [1.93, 9.311, 17.26], [7.724, 1.215, 23.737], [9.628, 8.073, 17.411], [4.223, 1.214, 23.732], [2.474, 3.982, 21.974], [9.473, 1.261, 21.781], [5.974, 7.758, 23.36], [9.472, 7.759, 23.361], [6.238, 5.402, 15.754], [10.084, 6.162, 16.101], [7.793, 4.837, 12.901], [2.308, 4.477, 12.422], [8.524, 5.17, 14.975], [8.816, 2.929, 15.493], [5.182, 1.984, 18.668], [3.704, 5.045, 15.585], [8.602, 0.801, 14.99], [9.435, 5.532, 18.242], [4.41, 7.672, 15.759], [3.526, 5.847, 13.575], [6.04, 9.768, 14.582], [6.286, 8.025, 13.208], [1.644, 6.066, 17.387], [6.704, 1.039, 13.484], [7.12, 3.476, 16.813], [2.218, 2.567, 19.972], [4.188, 7.856, 12.568], [0.445, 3.988, 16.026]]}, "structure_after_r2SCAN": {"cell_angstrom": [10.5, 10.5, 29.0], "elements": "Si Si Si Si O Si O O O O O O O O Si O Si O O O O Si Si O Si O Si Si O Si O Si O O Si O O Si Si O Si O O O Si O Si O O O O O O O O Si O O O Si O O O O O O Si O O O Si O O O O Hf Hf Hf O O Hf O Hf O Hf O O Hf O O Hf Hf O O Hf Hf O O Hf Hf O O O O Hf O O Hf O Hf O O Hf O O O O O O O Hf O O O O Hf Hf O O O O O Hf Hf O O O O O O O O Hf Hf Dy Dy Dy O O Sm O O O O O Sm O Dy O Dy O Dy O O", "tags": "10110101010010101001100110010000001010010001110011011111001011010101111012222222211112211112212111111122111221212121221211121121221112221212222211111111111111111111", "positions_angstrom": [[4.197, 1.298, 10.992], [0.029, 0.477, 6.2], [3.825, 1.063, 17.296], [1.387, 1.034, 9.849], [0.359, 4.674, 5.561], [9.396, 2.538, 11.053], [9.82, 3.483, 7.583], [8.56, 1.218, 11.61], [0.684, 6.24, 7.771], [6.959, 9.758, 11.91], [0.181, 1.954, 5.549], [3.672, 9.9, 7.853], [10.1, 7.449, 10.074], [10.15, 7.222, 5.572], [4.344, 3.978, 9.44], [7.643, 7.976, 5.65], [10.31, 6.125, 9.142], [6.54, 6.491, 7.448], [8.519, 3.264, 5.28], [4.891, 0.151, 10.004], [1.823, 8.724, 12.68], [5.299, 6.483, 8.46], [2.772, 0.63, 7.251], [7.187, 3.001, 13.697], [8.346, 10.15, 11.241], [7.267, 3.893, 7.503], [9.726, 9.904, 8.721], [1.921, 4.999, 10.906], [4.418, 3.445, 7.952], [9.18, 8.419, 6.077], [9.658, 9.838, 5.401], [4.358, 3.107, 6.382], [4.987, 6.878, 5.37], [2.139, 1.494, 8.479], [9.496, 7.575, 11.592], [1.559, 10.446, 6.409], [4.683, 1.228, 12.476], [0.732, 6.16, 6.141], [6.57, 6.749, 5.86], [5.201, 8.016, 9.088], [3.713, 6.039, 6.032], [9.44, 8.628, 7.696], [3.912, 6.239, 7.636], [4.7, 2.775, 10.436], [4.256, 9.345, 9.277], [2.376, 6.547, 11.28], [8.556, 4.02, 8.458], [9.779, 0.637, 7.645], [4.627, 10.214, 16.975], [10.472, 6.901, 12.72], [2.232, 6.563, 5.639], [0.25, 2.066, 10.326], [5.365, 5.289, 9.582], [9.481, 9.178, 11.885], [8.438, 3.246, 9.892], [0.894, 7.855, 13.696], [7.074, 5.351, 5.21], [8.817, 5.601, 8.781], [8.037, 6.934, 11.834], [9.993, 3.36, 5.972], [0.458, 5.067, 10.201], [2.575, 1.051, 10.929], [3.708, 4.437, 5.684], [0.605, 10.102, 9.574], [3.584, 1.677, 6.293], [9.56, 3.47, 12.323], [7.146, 3.866, 5.878], [2.853, 4.496, 9.691], [3.048, 8.855, 10.257], [8.413, 10.003, 9.638], [2.895, 8.053, 11.631], [5.812, 2.971, 5.648], [9.935, 0.159, 17.166], [0.574, 5.927, 23.399], [7.578, 5.926, 23.392], [4.077, 9.808, 21.922], [5.826, 1.972, 23.022], [7.577, 9.81, 21.923], [5.827, 3.443, 21.63], [9.329, 5.971, 21.437], [9.326, 1.972, 23.029], [5.956, 5.707, 13.486], [2.984, 7.014, 16.415], [7.443, 4.259, 19.812], [8.969, 9.475, 15.93], [5.828, 5.97, 21.436], [9.327, 3.443, 21.638], [9.339, 0.419, 18.986], [1.866, 6.844, 14.572], [4.146, 4.939, 19.884], [6.38, 3.272, 18.272], [7.577, 4.557, 21.919], [7.573, 3.12, 23.45], [7.284, 9.996, 17.155], [0.577, 4.559, 21.925], [2.262, 3.73, 16.332], [2.543, 0.609, 18.191], [3.378, 2.05, 16.132], [9.309, 3.673, 19.319], [2.224, 8.966, 18.888], [5.755, 8.218, 18.238], [5.876, 5.23, 17.81], [2.323, 0.723, 21.44], [2.326, 8.696, 21.638], [5.918, 8.857, 16.104], [10.388, 8.461, 14.786], [0.554, 9.931, 19.745], [0.575, 9.81, 21.925], [5.828, 0.72, 21.439], [5.656, 6.494, 19.309], [2.323, 5.974, 21.441], [8.07, 2.116, 18.631], [4.077, 4.558, 21.921], [3.508, 7.075, 18.51], [4.078, 5.924, 23.395], [7.568, 6.993, 19.6], [9.326, 8.694, 21.633], [4.077, 3.117, 23.448], [4.052, 9.638, 19.786], [5.828, 8.692, 21.632], [5.885, 10.077, 18.874], [7.668, 9.975, 19.799], [0.607, 4.515, 19.894], [0.576, 0.677, 23.4], [-0.012, 2.062, 19.212], [9.43, 6.95, 19.079], [2.326, 1.972, 23.025], [7.462, 7.813, 15.277], [7.575, 8.368, 23.45], [0.574, 8.37, 23.45], [1.004, 7.291, 19.388], [2.563, 3.633, 18.301], [2.293, 5.566, 19.224], [2.325, 7.222, 23.026], [4.077, 8.367, 23.449], [0.577, 3.12, 23.452], [2.114, 8.662, 16.964], [7.577, 0.677, 23.399], [9.448, 7.785, 17.329], [4.076, 0.675, 23.394], [2.327, 3.444, 21.636], [9.326, 0.723, 21.443], [5.827, 7.22, 23.022], [9.326, 7.221, 23.023], [6.479, 5.452, 15.625], [10.148, 6.032, 15.98], [7.897, 4.808, 12.728], [2.265, 4.233, 12.254], [8.534, 5.145, 14.816], [8.872, 2.702, 15.138], [5.006, 1.711, 18.357], [3.602, 4.918, 15.492], [8.476, 0.478, 14.706], [9.378, 5.21, 18.01], [4.818, 7.212, 15.662], [3.659, 5.576, 13.346], [5.716, 9.67, 14.355], [6.335, 7.971, 13.071], [1.643, 5.686, 17.161], [6.552, 0.939, 13.378], [7.042, 3.36, 16.48], [2.015, 2.057, 19.658], [4.254, 7.721, 12.438], [0.39, 3.778, 15.718]]}, "notes_on_the_results": {"known_limit": "Where our DFT code holds a lanthanide's 4f shell in the core, it uses pslibrary's PAW files with an added f projector. That projector was set by agreement with VASP, so a repeat in VASP isn't wholly independent. "}, "run_times": ["melt and quench of 2 cells with the learned potential PET-MAD, 64 runs (164 atoms): 2,102 to 5,793 s each on 4 vCPUs (AMD EPYC, Intel Xeon).", "r²SCAN relaxation in our DFT code, 128 runs (164 atoms): 162 to 1,256 s each on 16 vCPUs (AMD EPYC, Intel Xeon).", "HSE06 single point in our DFT code, 4 runs (164 atoms): 432 to 1,277 s each on 16 vCPUs (AMD EPYC, Intel Xeon)."]}